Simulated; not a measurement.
{"formula": "BiScO3", "space_group": "C2/m", "property": "refractive index and optical absorption", "method": {"name": "r²SCAN by independent particles, moved to HSE06's gap, without excitons, local fields, phonons or spin–orbit coupling", "program": "dft", "known_error": "In our tests on 54 crystals with direct gaps over 1.2 eV, it missed the refractive index measured below the gap by 3% on average, while Abbe numbers were about a quarter too high, and absorption near the edge was often only half the measured."}, "notes": ["If p, d or f levels of Bi form a band edge, spin–orbit coupling mixes them, which can brighten a weak or forbidden transition, though not one that parity forbids.", "The onsets share the error of HSE06's gap. In our tests on 56 compounds of Tl, Pb or Bi, HSE06 without spin–orbit coupling missed the measured gap by 0.5 eV on average, and was usually too wide.", "Coordinates of k are in the reciprocal axes of the conventional cell.", "The remaining notes are on the crystal's structure and ground state.", "With spin–orbit coupling a gap in r²SCAN is usually too narrow, so it needn't be nearer the real one than the gap without."], "caution": "Some of these results are doubtful; see the notes after them.", "values": {"refractive_index_at_long_wavelengths": 2.25, "electronic_permittivity": 5.05, "refractive_index_at_589_nm": 2.33, "refractive_index_at_589_nm_by_polarisation": {"at 36° from c": 2.29, "along b": 2.31, "at 29° from a": 2.4}, "birefringence_at_long_wavelengths": 0.09, "birefringence_at_589_nm": 0.117, "abbe_number": 20, "onset_of_direct_absorption_at_1_per_μm_eV": 4.01, "onset_above_band_gap_eV": 0.7, "onset_of_direct_absorption_at_10_per_μm_eV": 4.08, "direct_absorption_at_589_nm_per_μm": 0, "efficiency_of_an_ideal_solar_cell_0.5_μm_thick_by_direct_absorption_percent": 0.0}, "structure": {"cell": {"a": 11.039, "b": 3.971, "c": 6.573, "beta": 97.07}, "sites": [["Bi", "4i", 0.124, 0, 0.3504], ["Sc", "4i", 0.3658, 0, 0.0815], ["O", "4i", 0.1651, 0, 0.0093], ["O", "4i", 0.3167, 0, 0.3782], ["O", "4i", 0.4475, 0, 0.8021]], "relaxed_in": "r²SCAN", "starting_structure": "a calculated one from the Alexandria database"}, "ground_state": {"method": "r²SCAN", "program": "dft", "energy_above_hull_meV_per_atom": 38, "magnetic_order": "none"}, "notes_on_the_results": {"notes": ["Every transition is moved up by 0.68 eV, which makes the least direct gap 4.01 eV, as in HSE06. The band gap in HSE06 is 3.31 eV, and without phonons nothing is absorbed between the two.", "The transition across r²SCAN's least direct gap, at a point near k = (0.87, 0.43, −0.34), is weak: its Kane energy 2|p|²/m is 0.42 eV, as a mean over polarisations. The first transition at that point whose mean Kane energy is 1 eV or more lies 1.38 eV higher. But absorption is strong just above that gap, so the transition across the least direct gap doesn't describe the edge.", "The polarisations' onsets lie close together: their spread, from where one reaches 1 per μm to where all do, is 0.06 eV.", "Up to 11 eV, the mean ε₂, smoothed, has peaks of 2.7 at 4.4 eV and 7.9 at 6.2 eV.", "Spin–orbit coupling, which is left out, narrows the least direct gap by 0.20 eV, and may move the onsets by as much.", "The remaining notes are on the crystal's structure and ground state.", "Another structure of this formula, one from the Materials Project in space group C2/c, lies 13 meV per atom below the crystal.", "Without spin–orbit coupling, a wide gap in r²SCAN of an oxide of Bi is typically within about 10% of the measured edge of absorption."]}, "run_times": {"this_property": ["HSE06 single point with band energies (10 atoms, 72 k-points, bands at 9 k-points): 18 s on 16 vCPUs (AMD EPYC).", "r²SCAN single point with independent-particle optics, 2 runs (10 atoms, 120 k-points): 12 s (1 k-point for the optics, 27 empty bands) and 2.4 min (41 empty bands) on 4 vCPUs (AMD EPYC).", "Together these used 15 vCPU-minutes."]}}